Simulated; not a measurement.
{"formula": "Zr(SeO3)2", "space_group": "P2_1/c", "property": "relaxed structure and formation energy", "method": {"name": "r²SCAN", "program": "dft", "known_error": "On oxides and halides in our tests, it missed measured formation enthalpies by 0.07 eV per atom and volumes by 1% on average. Its competing phases and elements may have used any of our builds. Put on one zero, their energies agreed within 0.13 meV per atom in nine of ten, but about one magnetic run in fifty ended in another state."}, "notes": ["A learned potential took the relaxation's first steps, and DFT finished it. No distortion of lower symmetry was looked for, except any that an order of spins or orbitals brings, so the crystal may be unstable against one.", "The hull is built from a list of measured and predicted phases of these elements, in the same method. Most of those were relaxed by a learned potential and then loosely by DFT, which in a few left the potential's cell as it was.", "In our tests the cohesive energies of 22 transition metals missed by 0.4 eV per atom on average, and a compound carries its elements' errors in proportion.", "A label such as O1 counts that element's sites, in the structure's order.", "Our list of phases has no other structure of this formula, so none was compared.", "The gap in r²SCAN is typically 20 to 30% too narrow, by our tests."], "values": {"formation_energy_eV_per_atom": -1.786, "energy_above_hull_meV_per_atom": 0, "cohesive_energy_eV_per_atom": 4.87, "band_gap_eV": 4.33, "gap_is_direct": true, "least_direct_gap_eV": 4.33, "density_g_per_cm3": 4.0, "volume_Å3_per_atom": 15.93, "magnetic_order": "none", "dimensions_of_bonding": 3, "is_polar": false, "nearest_neighbours_Å": {"Se–O": 1.69, "Zr–O": 2.06}, "neighbours": {"Zr": "6 O (2 at 2.06 and 4 at 2.10 Å) [ZrO₆ octahedron, angles 87 to 93°]", "Se": "3 O (1 at 1.69 and 2 at 1.70 Å) [SeO₃ trigonal pyramid]", "O1": "1 Se at 1.69 Å and 1 Zr at 2.10 Å (Se–O–Zr 143°)", "O2": "1 Se at 1.70 Å and 1 Zr at 2.06 Å (Se–O–Zr 150°)", "O3": "1 Se at 1.70 Å and 1 Zr at 2.10 Å (Se–O–Zr 133°)"}, "lowest_mixture_of_other_formulas": [{"formula": "SeO2", "space_group": "P4_2/mbc", "share_of_atoms": 0.667, "formation_energy_eV_per_atom": -0.705, "structure_is_from": "the Materials Project"}, {"formula": "ZrO2", "space_group": "P2_1/c", "share_of_atoms": 0.333, "formation_energy_eV_per_atom": -3.742, "structure_is_from": "the Materials Project"}], "energy_above_that_mixture_meV_per_atom": -69}, "measured": ["Measured on Zr(SeO3)2 (phase not stated): density 4.3 g/cm³.", "Measured on Zr(SeO3)2 (phase not stated): formation enthalpy -1609.5 kJ/mol (298.15 K, HF solution calorimetry).", "Measured on Zr(SeO3)2 (phase not stated): formation enthalpy -1609.5 kJ/mol, or -1.8535 eV/atom (298.15 K, HF solution calorimetry)."], "structure": {"cell": {"a": 5.002, "b": 8.705, "c": 7.029, "beta": 110.5}, "sites": [["Zr", "2a", 0, 0, 0], ["Se", "4e", 0.349, 0.1318, 0.662], ["O", "4e", 0.108, 0.0411, 0.7421], ["O", "4e", 0.2375, 0.1832, 0.156], ["O", "4e", 0.3604, 0.641, 0.6215]], "relaxed_in": "r²SCAN", "before_relaxation": {"source": "a guess, made by putting other elements into another crystal's structure, and relaxing or resizing it with learned potentials", "space_group": "P2_1/c", "cell": {"a": 5.003, "b": 8.754, "c": 7.11, "beta": 110.76}, "sites": [["Zr", "2a", 0, 0, 0], ["Se", "4e", 0.3559, 0.1402, 0.6728], ["O", "4e", 0.1123, 0.0515, 0.7513], ["O", "4e", 0.2483, 0.175, 0.1694], ["O", "4e", 0.3527, 0.6472, 0.6114]]}}, "notes_on_the_results": {"notes": ["Through its 6 O, Zr shares corners with 6 Se. Through its 3 O, Se shares corners with 3 Zr.", "The formation energy is relative to ω-Zr (lower in r²SCAN than its usual form), trigonal Se and O₂ molecules.", "No moments survive from a start with parallel spins.", "The band gap is direct, at Γ."]}, "run_times": {"relaxation_and_ground_state": ["The learned potential PET-MAD, first guess at the structure, which DFT may not use (18 atoms): 14 s on 4 vCPUs (AMD EPYC).", "r²SCAN single point (18 atoms, 40 k-points, spin-polarised): 17 s on 4 vCPUs (AMD EPYC).", "r²SCAN single point (18 atoms, 144 k-points): 14 s on 16 vCPUs (AMD EPYC).", "r²SCAN relaxation (18 atoms, 40 k-points, 7 steps): 10 s on 16 vCPUs (AMD EPYC).", "r²SCAN single point with band energies (18 atoms, 40 k-points, bands at 85 k-points): 11 s on 16 vCPUs (AMD EPYC).", "r²SCAN single point with band energies, 2 runs (18 atoms, 40 k-points): 13 s (bands at 17 k-points) and 19 s (bands at 27 k-points) on 4 vCPUs (AMD EPYC).", "Together these used 14 vCPU-minutes."]}}